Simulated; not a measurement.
{"formula": "C16H12K2O6", "space_group": "P2_1/c", "property": "band gap under pressure", "method": {"name": "r²SCAN+rVV10, from cells of slightly less and more volume with the shape and atoms relaxed, at 0 K", "program": "dft", "known_error": "In our tests of r²SCAN on nine mostly stiff crystals without moments, the gap's dE/d ln V was on average 1.0 eV from the measured one and its dE/dP 7 meV per GPa, though a soft crystal's error per GPa can be many times that."}, "notes": ["The remaining notes are on the crystal's structure and ground state.", "The gap in r²SCAN+rVV10 is typically 20 to 30% too narrow, by our tests."], "values": {"gap_slope_with_pressure_meV_per_GPa": -109, "gap_slope_with_log_volume_eV": 1.94, "least_direct_gap_slope_with_log_volume_eV": 2.0, "hydrostatic_bulk_modulus_GPa": 17.8}, "structure": {"cell": {"a": 18.119, "b": 3.916, "c": 11.206, "beta": 108.36}, "sites": [["K", "4e", 0.0613, 0.1816, 0.1496], ["H", "4e", 0.1917, 0.7118, 0.2439], ["H", "4e", 0.2321, 0.1177, 0.6132], ["H", "4e", 0.3221, 0.5962, 0.7471], ["H", "4e", 0.362, 0.1891, 0.1178], ["H", "4e", 0.4356, 0.6427, 0.5472], ["H", "4e", 0.492, 0.2308, 0.1055], ["C", "4e", 0.1225, 0.7137, 0.9236], ["C", "4e", 0.2022, 0.5956, 0.9281], ["C", "4e", 0.2288, 0.6548, 0.8255], ["C", "4e", 0.2515, 0.0712, 0.5326], ["C", "4e", 0.3015, 0.5457, 0.8263], ["C", "4e", 0.3249, 0.1822, 0.5353], ["C", "4e", 0.3492, 0.1301, 0.4304], ["C", "4e", 0.4678, 0.068, 0.0228], ["O", "4e", 0.0805, 0.6559, 0.3218], ["O", "4e", 0.1012, 0.674, 0.0197], ["O", "4e", 0.4186, 0.2395, 0.4211]], "relaxed_in": "r²SCAN+rVV10", "starting_structure": "a measured one from the Crystallography Open Database"}, "ground_state": {"method": "r²SCAN+rVV10", "program": "dft", "energy_above_hull_meV_per_atom": 178, "band_gap_eV": 3.92, "magnetic_order": "none"}, "notes_on_the_results": {"notes": ["With 2% less and more volume (steps of 0.02 in ln V), and the shape and atoms relaxed, the pressure changes by +0.38 and −0.34 GPa, which is a bulk modulus of 17.8 GPa. Each 1% of volume changes a by −0.09%, b by 0.45% and c by 0.46%, and the angles too.", "The r²SCAN+rVV10 gap changes by −40 meV when squeezed and by +37 meV when stretched, so dE/d ln V is 1.94 eV and dE/dP is −109.1 meV per GPa.", "The least direct gap changes by −42 meV when squeezed and by +38 meV when stretched, so its dE/d ln V is 2.00 eV and its dE/dP is −112.6 meV per GPa."]}, "run_times": {"this_property": ["r²SCAN+rVV10 relaxation in a fixed cell, 7 runs (72 atoms, 60 k-points): from 31 s (4 steps) to 78 s (8 steps) on 16 vCPUs (AMD EPYC), summing to 6.0 min.", "r²SCAN+rVV10 single point with band energies, 3 runs (72 atoms, 18 k-points, bands at 34 k-points): 18 to 28 s each on 16 vCPUs, summing to 68 s.", "Together these used 1.9 vCPU-hours."]}}